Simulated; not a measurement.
{"formula": "TiB", "space_group": "Pnma", "property": "relaxed structure and ground state", "method": {"name": "r²SCAN+D3", "program": "dft", "in_general": "The crystal is relaxed with density functional theory in a plane-wave PAW code, using r²SCAN+D3, with spin. That is r²SCAN, a meta-GGA functional, with the D3(BJ) correction for dispersion forces. DFT starts from a learned potential's guess (PET-MAD or PET-OMat) where that lies near the starting structure, and from the starting structure too where the guess goes far. A few collinear magnetic orders are tried wherever a moment survives, and the relaxation keeps the starting symmetry unless such an order lowers it. All this is at 0 K, for perfectly ordered crystals, without zero-point energy, spin–orbit coupling or a Hubbard U. D3 adds an attraction between pairs of atoms, whose strength goes by their elements and their numbers of neighbours. It is used with Becke–Johnson damping and without its three-body term. D4 has one, but its pair terms differ too, since they depend on charges and have other fitted numbers. In the binding between layers, chains or molecules, that difference outweighed the triples in about half of 38 crystals that we compared. For some elements the pairs' strength can change abruptly with the number of neighbours, which put steps of up to 75 meV per atom in the energies of their measured crystals as we scaled the cells. Such steps turned up with Cr, Mn, Fe, Co, Ni, Ge, Mo, Tc, Ru, Pd, In, Sn, W, Re, Tl and Pb, though seldom with some of them."}, "structure": {"cell": {"a": 6.069, "b": 3.033, "c": 4.531}, "sites": [["Ti", "4c", 0.1775, 0.25, 0.1222], ["B", "4c", 0.0303, 0.25, 0.6]], "relaxed_in": "r²SCAN+D3", "starting_structure": "a measured one from the Crystallography Open Database", "before_relaxation": {"space_group": "Pnma", "cell": {"a": 6.12, "b": 3.06, "c": 4.56}, "sites": [["Ti", "4c", 0.177, 0.25, 0.123], ["B", "4c", 0.029, 0.25, 0.603]]}}, "values": {"volume_Å3_per_atom": 10.43, "density_g_per_cm3": 4.67, "formation_energy_eV_per_atom": -0.92, "band_gap_eV": 0.0, "magnetic_order": "none"}, "measured": ["Measured at an unlisted temperature: a = 6.120 Å, b = 3.060 Å and c = 4.560 Å (Wyckoff, Crystal Structures, volume 1, 1963; COD 9008946). The relaxed volume is 2.3% smaller. In the measured cell, the relaxed fractional coordinates put every atom within 0.02 Å of its measured place."], "notes_on_the_results": {"notes": ["Relaxed TiB: space group Pnma, 8 atoms in the primitive cell, 10.43 Å³ per atom, 4.67 g/cm³", "Neighbours: Ti has 7 B (5 at 2.34, 1 at 2.37 and 1 at 2.53 Å) and 10 Ti at 2.86 to 3.25 Å. B has 2 B at 1.80 Å (114° apart) and 7 Ti (5 at 2.34, 1 at 2.37 and 1 at 2.53 Å).", "Formation energy: −0.920 eV per atom, from ω-Ti (space group P6/mmm; r²SCAN+D3 puts this form 22 meV per atom lower than hcp Ti) and α-rhombohedral B (space group R-3m).", "Magnetism: no moments. No lower state came from starting with parallel spins.", "Band gap (r²SCAN+D3): none, so it is a metal. The density of states at the Fermi level, averaged over about 0.1 eV, is 0.45 per eV per atom."]}, "run_times": {"this_calculation": ["r²SCAN+D3 single point, 5 runs (8 atoms): from 5 s (360 k-points, light settings) to 7 s (1,008 k-points) on 4 vCPUs (AMD EPYC), summing to 30 s.", "r²SCAN+D3 relaxation (8 atoms, 432 k-points, 7 steps): 4 s on 16 vCPUs (AMD EPYC).", "r²SCAN+D3 single point with band energies (8 atoms, 540 k-points, bands at 420 k-points): 4 s on 16 vCPUs (AMD EPYC).", "s-dftd3, D3 dispersion energies at several volumes (8 atoms): 1 s on 4 vCPUs (Intel Xeon).", "Together these used 4.2 vCPU-minutes."]}}